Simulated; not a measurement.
{"formula": "CrRh6Al", "space_group": "P4/mmm", "property": "magnetic moments under pressure", "method": {"name": "r²SCAN, from cells of slightly less and more volume with the shape and atoms relaxed, at 0 K", "program": "dft", "known_error": "In our tests of r²SCAN on three strongly magnetic metals, the net moment's fall with pressure was within 12% of the measured one in two of them, but three times too small in YFe₂, and in 29 crystals whose d ln m/d ln V was 1 or more, another meta-GGA found no magnetic order in half, and typically differed by a factor of two in the rest."}, "notes": ["The remaining notes are on the crystal's structure and ground state.", "r²SCAN puts the magnetic metals Cr, Fe and Co too low in energy beside many of their compounds, so one that has been made can seem unstable, most of all where that element is among its competing phases.", "r²SCAN can give a metal moments that are too large, or that the real one lacks, and can choose the wrong order."], "structure": {"cell": {"a": 5.351, "c": 3.789}, "sites": [["Cr", "1a", 0, 0, 0], ["Rh", "2f", 0, 0.5, 0], ["Rh", "4k", 0.2472, 0.2472, 0.5], ["Al", "1c", 0.5, 0.5, 0]], "relaxed_in": "r²SCAN", "starting_structure": "a calculated one from the Alexandria database"}, "values": {"log_moment_slope_with_log_volume": 2.25, "hydrostatic_bulk_modulus_GPa": 236}, "ground_state": {"method": "r²SCAN", "program": "dft", "energy_above_hull_meV_per_atom": 44, "magnetic_order": "antiferromagnetic"}, "notes_on_the_results": {"notes": ["With 2% less and more volume (steps of 0.02 in ln V), and the shape and atoms relaxed, in the same magnetic order, the pressure changes by +4.95 and −4.50 GPa, which is a bulk modulus of 236 GPa. Each 1% of volume changes a by 0.33% and c by 0.34%.", "The integral of the spin density's size, which is 0.42 μB per atom, changes by −4.78% when squeezed and by +4.22% when stretched, so d ln m/d ln V is 2.25."]}, "run_times": {"this_property": ["r²SCAN relaxation in a fixed cell, 5 runs (16 atoms, 392 k-points, spin-polarised): from 22 s (1 step) to 70 s (3 steps) on 16 vCPUs, summing to 3.6 min."]}}